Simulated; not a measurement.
{"formula": "Sr16Co2Fe6Mo8O45", "space_group": "P1", "property": "magnetic ground state among collinear orders", "method": {"name": "r²SCAN+U (U = 2.3 eV on Co, 2.5 eV on Fe and 2.7 eV on Mo)", "program": "dft", "known_error": "On oxides and halides with a U in our tests, it told rightly whether a magnet has a net moment or is an antiferromagnet in 158 of 184, missed measured ordered moments by 0.3 μB on average, and gave an order to 10 of 11 that really have none. Its competing phases and elements may have used any of our builds. Put on one zero, their energies agreed within 0.13 meV per atom in nine of ten, but about one magnetic run in fifty ended in another state."}, "notes": ["The moments are spins alone, and a site's is that within a sphere whose radius is about 0.4 of its atom's shortest bond. That holds only a third to three quarters of a 4d or 5d ion's spin.", "A label such as Co1 counts that element's sites, in the structure's order.", "The gap in r²SCAN+U may be too narrow, but a U on Mo or W can also open a gap in a crystal that is really a metal.", "With a U, an order of the d orbitals can distort a crystal far more than it really does."], "caution": "Some of these results are doubtful; see the notes after them.", "values": {"magnetic_order": "ferrimagnetic", "kind_of_order_is_decided_in_this_method": false, "net_moment_μB_per_formula_unit": 18.0, "magnetisation_T": 0.21, "site_moments_μB": {"Co1": -2.61, "Co2": 2.58, "Fe5": 3.41, "Fe6": 3.41, "Fe4": 3.42, "Fe1": 3.47, "Fe3": 3.49, "Fe2": 3.42, "Mo4": -0.49, "Mo6": -0.49, "Mo5": -0.48, "Mo1": -0.43, "Mo2": -0.44, "Mo7": -0.04, "Mo8": -0.42, "O25": 0.07, "O23": 0.07, "O27": 0.07, "O21": 0.06, "O20": 0.03, "O26": 0.07, "O44": 0.04, "O1": 0.04, "O6": 0.04, "O33": 0.04, "O17": 0.04, "O40": 0.04, "O29": -0.03, "O10": -0.03, "O34": 0.03, "O4": 0.04, "O28": 0.03, "O7": 0.05, "O36": 0.03, "O30": 0.03, "O5": -0.03, "O11": 0.03, "O42": 0.03, "O12": 0.04, "O43": 0.03}, "list_of_orders": [{"order": "the ground state's order (spins opposed in all of the Fe6–Mo5 pairs at 3.90 Å, all of the Fe4–Mo4 pairs at 3.90 Å, all of the Fe5–Mo6 pairs at 3.91 Å, none of the Co1–Mo5 pairs at 3.95 Å and all of the Co1–Co2 pairs at 5.60 Å)", "energy_meV_per_magnetic_atom": -24}, {"order": "spins opposed in all of the Fe6–Mo5 pairs at 3.90 Å, all of the Fe4–Mo4 pairs at 3.90 Å, all of the Fe5–Mo6 pairs at 3.91 Å, all of the Co1–Mo5 pairs at 3.95 Å and none of the Co1–Co2 pairs at 5.60 Å", "energy_meV_per_magnetic_atom": -23}, {"order": "spins opposed in none of the Fe6–Mo5 pairs at 3.90 Å, all of the Fe4–Mo4 pairs at 3.90 Å, none of the Fe5–Mo6 pairs at 3.91 Å, all of the Co1–Mo5 pairs at 3.95 Å and none of the Co1–Co2 pairs at 5.60 Å", "energy_meV_per_magnetic_atom": -23}, {"order": "parallel spins on Co1, Co2, Fe5, Fe6, Fe4, Fe1, Fe3, Fe2, Mo4, Mo6, Mo5, Mo1 and Mo2 with Mo8 opposed", "energy_meV_per_magnetic_atom": 0}]}, "structure": {"cell": {"a": 5.63, "b": 5.647, "c": 31.8, "alpha": 89.88, "beta": 89.91, "gamma": 89.9}, "sites": [["Sr", "1a", 0, 0, 0], ["Sr", "1a", 0.001, 0.9994, 0.7526], ["Sr", "1a", 0.0212, 0.9966, 0.25], ["Sr", "1a", 0.0277, 0.9903, 0.3795], ["Sr", "1a", 0.0309, 0.9801, 0.6331], ["Sr", "1a", 0.041, 0.0091, 0.4987], ["Sr", "1a", 0.4727, 0.4966, 0.8767], ["Sr", "1a", 0.4811, 0.4849, 0.129], ["Sr", "1a", 0.5026, 0.4875, 0.7515], ["Sr", "1a", 0.5052, 0.4923, 0.9992], ["Sr", "1a", 0.5137, 0.478, 0.248], ["Sr", "1a", 0.5268, 0.5003, 0.4998], ["Sr", "1a", 0.5362, 0.4881, 0.381], ["Sr", "1a", 0.5443, 0.4957, 0.6327], ["Sr", "1a", 0.9766, 0.9909, 0.8767], ["Sr", "1a", 0.9955, 0.9795, 0.13], ["Co", "1a", 0.4903, 0.9936, 0.8153], ["Co", "1a", 0.9883, 0.491, 0.9387], ["Fe", "1a", 0.0011, 0.4824, 0.189], ["Fe", "1a", 0.0206, 0.4888, 0.6943], ["Fe", "1a", 0.0336, 0.499, 0.4392], ["Fe", "1a", 0.4967, 0.9907, 0.0662], ["Fe", "1a", 0.5208, 0.9899, 0.3168], ["Fe", "1a", 0.5319, 0.9995, 0.5684], ["Mo", "1a", 0.025, 0.4987, 0.3136], ["Mo", "1a", 0.0294, 0.4997, 0.5647], ["Mo", "1a", 0.487, 0.9922, 0.9399], ["Mo", "1a", 0.5075, 0.9787, 0.1889], ["Mo", "1a", 0.5149, 0.988, 0.691], ["Mo", "1a", 0.5368, 0.996, 0.4397], ["Mo", "1a", 0.9886, 0.4953, 0.8161], ["Mo", "1a", 0.9934, 0.4964, 0.0619], ["O", "1a", 0.002, 0.4399, 0.8763], ["O", "1a", 0.0038, 0.5483, 0.0038], ["O", "1a", 0.0213, 0.5471, 0.2557], ["O", "1a", 0.2009, 0.2529, 0.0749], ["O", "1a", 0.2137, 0.7501, 0.8225], ["O", "1a", 0.2301, 0.7747, 0.9334], ["O", "1a", 0.2351, 0.2181, 0.697], ["O", "1a", 0.2381, 0.7517, 0.1823], ["O", "1a", 0.2448, 0.7325, 0.0744], ["O", "1a", 0.2492, 0.2767, 0.8084], ["O", "1a", 0.2563, 0.6971, 0.334], ["O", "1a", 0.2631, 0.7076, 0.5809], ["O", "1a", 0.2658, 0.249, 0.9482], ["O", "1a", 0.2705, 0.2363, 0.3056], ["O", "1a", 0.2726, 0.7562, 0.4413], ["O", "1a", 0.2763, 0.2509, 0.1934], ["O", "1a", 0.2841, 0.7111, 0.6857], ["O", "1a", 0.2879, 0.2487, 0.5538], ["O", "1a", 0.299, 0.2607, 0.4466], ["O", "1a", 0.4776, 0.9396, 0.0002], ["O", "1a", 0.4855, 0.0414, 0.6332], ["O", "1a", 0.4892, 0.0465, 0.8812], ["O", "1a", 0.4947, 0.0333, 0.3818], ["O", "1a", 0.5065, 0.9476, 0.7508], ["O", "1a", 0.5175, 0.9378, 0.2484], ["O", "1a", 0.5269, 0.0358, 0.1311], ["O", "1a", 0.5746, 0.9664, 0.4991], ["O", "1a", 0.7109, 0.7363, 0.9352], ["O", "1a", 0.733, 0.7177, 0.8261], ["O", "1a", 0.7356, 0.7043, 0.1815], ["O", "1a", 0.7369, 0.247, 0.0542], ["O", "1a", 0.7421, 0.2588, 0.6957], ["O", "1a", 0.7451, 0.2134, 0.9471], ["O", "1a", 0.7668, 0.7042, 0.0814], ["O", "1a", 0.77, 0.2388, 0.8107], ["O", "1a", 0.777, 0.7348, 0.4288], ["O", "1a", 0.78, 0.7632, 0.6839], ["O", "1a", 0.7815, 0.7426, 0.5769], ["O", "1a", 0.7816, 0.748, 0.3232], ["O", "1a", 0.7829, 0.2131, 0.1953], ["O", "1a", 0.8035, 0.2353, 0.4381], ["O", "1a", 0.8039, 0.2664, 0.326], ["O", "1a", 0.8304, 0.2648, 0.5837], ["O", "1a", 0.9644, 0.5585, 0.7585], ["O", "1a", 0.9858, 0.5313, 0.5069]], "relaxed_in": "r²SCAN+U (U = 2.3 eV on Co, 2.5 eV on Fe and 2.7 eV on Mo)", "starting_structure": "a calculated one from the Materials Project"}, "ground_state": {"method": "r²SCAN+U", "program": "dft", "energy_above_hull_meV_per_atom": 64}, "notes_on_the_results": {"notes": ["By their coarse meshes of k-points, the list's energies can be several meV off.", "The crystal's relaxation began in space group P2 with 77 atoms in the primitive cell, and didn't keep that symmetry.", "One compound that might be among its lowest competing phases, Sr₂₀CoFe₉Mo₁₀O₆₀ (from the Materials Project, space group P-1, with 200 atoms in its primitive cell), went uncalculated, so the energy above the hull may be too low.", "The lowest calculated mixture of competing phases rests on the fitted energy of Co, with which that metal's compounds are usually off by 0.1 eV for each of its atoms, and seldom by over 0.3. Alloys and other metal-rich compounds of Co are left out in r²SCAN+U, and one of them might lower the mixture.", "The magnetic order is undecided, since the lowest states are too close to rank with confidence. One of them has a net moment of 24.0 μB per formula unit, and the values are for another. Spins are opposed in all of the Fe6–Mo5 pairs at 3.90 Å and in all of the Fe4–Mo4 pairs at 3.90 Å. The pairs that O bridges at over 140° are Fe–O–Mo at 3.90 to 4.09 Å (145 to 174°), all opposed; Co–O–Mo at 3.92 Å (162°), all opposed; and Co–O–Mo at 3.96 Å (166°), all parallel.", "This is the lowest state found from 128 collinear starts. The list's distances and energies, per magnetic atom, are from rougher runs with fewer k-points, on the structure relaxed from parallel spins. With the two compared states relaxed and with the full k-points, this state lies 25 meV per magnetic atom below the state whose large Co, Fe and Mo spins are parallel. In rougher runs, whose k-points may differ, another magnetic order lies only 3.2 meV per magnetic atom above the one that is given, and has a gap in r²SCAN+U that is about 0.3 eV wider. The list leaves out further states, from −22 up. The atoms that count as magnetic here are all of the Co, all of the Fe and 5/8 of the Mo.", "The electrons with a U may settle in several states, and this is the lowest that a search found in this cell. The orbitals with a U have less symmetry than the starting structure, and the atoms were free to follow. A run that starts from free atoms' orbitals, with high parallel spins, ends instead in a metal. That lies 17 meV per atom above the lowest state that a search of the orbitals finds, with both on a starting guess that a learned potential had relaxed and DFT hadn't."]}}